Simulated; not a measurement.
{"fragment": "CH3CH2C(O)CHCHCHCH", "formula": "C7H9O", "face": "Rh(111)", "about": "Part of a network of reactions for the thermal atomic layer deposition of Rh on itself. The slab was cut from the crystal at rev-vdW-DF2's lattice (a = 3.811 Å), and is 6.6 Å thick, with its lowest 50% of atoms held. In rev-vdW-DF2's tests of this slab with Cl, CO and an adatom, a finer k-mesh than the energies' moved an energy of adsorption by up to 0.01 eV (0.6%), a wider cell (where the site was the same) by 0.04 eV (2.1%), and more held layers by 0.06 eV (3.0%), where the percentages are of those energies' mean size. The clean slab has no moment in rev-vdW-DF2, but r²SCAN+rVV10 has a magnetic state that is 3 meV an atom lower, which isn't used.", "method": "Plane-wave PAW DFT. rev-vdW-DF2 made the structures and vibrations, from starts that learned potentials proposed, and r²SCAN+rVV10, optB88-vdW and RPBE are single points on those structures. optB88-vdW is close kin to rev-vdW-DF2, so their agreement shows little, and RPBE has no dispersion, so it binds large fragments too weakly. A star marks what is adsorbed. Each fragment is alone in its cell on a clean face, where a film that grows is crowded and rough. Energies are electronic, with no zero-point energy unless they say so. The slab is Rh64, with its lowest 32 atoms held, in a cell of 1.01 nm² by 25 Å, with a dipole correction. Its k-mesh is 2×2 shifted for structures and 3×3 shifted for energies, which are extrapolated from a Gaussian smearing of 0.2 eV. Each energy had a search for lower electronic states. rev-vdW-DF2's also tested for a magnet, and the other methods have spin only where it found one. Free molecules and solids were relaxed in rev-vdW-DF2 too, in cells and meshes of their own, and each method has one cutoff for them and the slab. Atoms count as bonded within 1.22 times the sum of their covalent radii plus 0.1 Å, and hollows of different stacking aren't told apart. Wavenumbers are with the slab held still, so by the reduced mass the stretch of a bond to one of its atoms is too low, by up to about half where that atom is much the lighter.", "search": "The learned potential PET-MAD relaxed 112 starts, which were made by docking it at random sites. It then tried 96 changes to the lowest. Another learned potential relaxed 144 more starts. DFT relaxed 5 of the proposed structures.", "known_errors": ["Against 9 binding energies of H, O and small molecules on Ru, Rh and Ir, derived from measurements, the mean absolute error was 0.33 eV (29% of the mean size) in rev-vdW-DF2, 0.49 (43%) in r²SCAN+rVV10, 0.33 (29%) in optB88-vdW and 0.29 (25%) in RPBE. In rev-vdW-DF2, all of them were too strong. RPBE's error is mostly that of NH₃ and two alkanes, which it binds too weakly or not at all. In rev-vdW-DF2, 7 differences between them of over 0.2 eV (0.61 on average) were 25% off, and 100% had the right sign. So rev-vdW-DF2 missed our pass mark (0.2 eV and 25%, with differences under 50% off and 85% right in sign). Trends between faces are barely tested. No measured case had a halogen, a precursor or a large ligand, or was on Mo or a compound.", "A random 75 early fragments were searched again, about three times as hard and from another seed. In rev-vdW-DF2 that found a state over 0.1 eV lower (3% of a mean formation energy) in 6 of them, by at most 0.8 eV. The larger ones among them had had about 50 to 65 starts on PET-MAD, where later ones have 112."], "first_starts_that_became_something_else_on_PET-MAD": {"cyclo[C(CH2CH3)CHCHCHCHO]*": 3, "CH3CH2C(O)CHCHCHC* + H*": 1, "CH3CH2C(O)CHCHCCH* + H*": 1}, "formation_energy_eV": {"reaction": "7 CH4(g) + H2O(g) → CH3CH2C(O)CHCHCHCH* + 10.5 H2(g)", "rev-vdW-DF2": 5.4, "r²SCAN+rVV10": 5.86, "optB88-vdW": 5.41, "RPBE": 8.38, "range": "2.98 eV, 48% of their mean size (0.46 eV without RPBE)", "signs": "agree"}, "in_rev-vdW-DF2": {"bonded": "C to 2 Rh; C to 1 Rh (×4); O to 2 Rh", "bonds_to_the_slab_Å": {"C1–Rh(s)": [2.04, 2.06], "C3–Rh(s)": [2.21], "C5–Rh(s)": [2.14], "C7–Rh(s)": [2.15], "C9–Rh(s)": [2.25], "O10–Rh(s)": [2.2, 2.24]}, "own_bonds_Å": {"C1–C3": 1.46, "C3–C5": 1.43, "C5–C7": 1.46, "C7–C9": 1.43, "C9–O10": 1.35, "C9–C11": 1.51, "C11–C14": 1.54}, "bader_charge_e": -0.6, "bader_charges_e": {"C1": -0.23, "C3": -0.07, "C5": -0.07, "C7": -0.07, "C9": 0.53, "O10": -1.0, "C11": 0.05, "C14": 0.03}, "work_function_eV": {"clean": 5.43, "with_it": 4.42}, "d_band_centre_of_the_bonded_atoms_when_clean_eV": -1.77, "largest_move_of_a_slab_atom_Å": 0.16, "wavenumbers_cm-1": "56 68 115 131 169 182 216 251 323 352 364 386 436 475 542 552 614 622 655 777 796 821 840 897 926 955 1012 1031 1058 1098 1136 1174 1206 1271 1281 1321 1344 1354 1417 1432 1443 1454 2909 2939 2944 2968 2995 3013 3024 3025 3027", "poses_and_their_eV_above_it_on_the_structures_mesh": [["C to 2 Rh; C to 1 Rh (×4); O to 2 Rh", 0.0], ["C to 3 Rh; C to 1 Rh (×4); O to 1 Rh", 0.03], ["C to 2 Rh; C to 1 Rh (×3); O to 1 Rh", 0.06], ["C to 2 Rh; C to 1 Rh (×4); O to 1 Rh", 0.12]], "structure_Å": "C1 0.00 0.00 1.65; H2 -0.12 0.84 2.35; C3 -0.30 -1.35 2.11; H4 -1.27 -1.52 2.60; C5 0.65 -2.42 2.17; H6 0.32 -3.37 2.60; C7 2.09 -2.14 2.18; H8 2.40 -1.19 2.63; C9 3.08 -3.17 2.14; O10 2.77 -4.44 1.81; C11 4.35 -3.00 2.94; H12 4.64 -1.94 2.94; H13 5.17 -3.57 2.47; C14 4.14 -3.50 4.38; H15 3.86 -4.57 4.38; H16 5.06 -3.39 4.96; H17 3.34 -2.94 4.89; Rh(s) -1.32 0.12 0.08; Rh(s) 1.34 0.15 0.12; Rh(s) 0.01 -2.29 0.13; Rh(s) 2.77 -2.18 0.14; Rh(s) 1.40 -4.59 0.04; Rh(s) 4.06 -4.58 0.03"}, "run_times": ["a search for a fragment's poses with the learned potential PET-MAD (81 atoms): 574 s on 16 vCPUs (AMD EPYC).", "relaxations with a learned potential, and not DFT (81 atoms): 13 s on one shared H100.", "rev-vdW-DF2 relaxation of a slab, 6 runs (64 to 81 atoms): 27 to 303 s each on 16 vCPUs (AMD EPYC, Intel Xeon).", "rev-vdW-DF2 single point on a slab, with a search for lower electronic states, 3 runs (64 to 81 atoms): 18 to 744 s each on 16 vCPUs (AMD EPYC, Intel Xeon).", "r²SCAN+rVV10 single point on a slab, with a search for lower electronic states, 2 runs (64 to 81 atoms): 101 to 242 s each on 16 vCPUs (AMD EPYC, Intel Xeon).", "optB88-vdW single point on a slab, with a search for lower electronic states, 2 runs (64 to 81 atoms): 40 to 132 s each on 16 vCPUs (AMD EPYC, Intel Xeon).", "RPBE single point on a slab, with a search for lower electronic states, 2 runs (64 to 81 atoms): 29 to 85 s each on 16 vCPUs (AMD EPYC, Intel Xeon).", "rev-vdW-DF2 force constants of an adsorbate by finite differences in the DFT code, 3 runs (81 atoms): 1,081 to 2,056 s each on 16 vCPUs (Intel Xeon)."]}